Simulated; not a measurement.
{"formula": "LiCdF4", "space_group": "P-1", "property": "band gap", "method": {"name": "HSE06, without phonons or spin–orbit coupling", "program": "dft", "known_error": "We have no test on such magnets, and in our tests on 44 magnetic insulators of 3d metals HSE06 missed the measured gap by 0.7 eV on average."}, "notes": ["The least direct gap is taken within one spin.", "HSE06's band edges were sought on its k-mesh, at points where the ground state's bands lie at or near their edges, and where its own levels pointed to a narrower gap. So a place that symmetry doesn't fix is usually taken from those bands, and is only rough.", "Coordinates of k are in the reciprocal axes of the conventional cell.", "The remaining notes are on the crystal's structure and ground state.", "r²SCAN can choose the wrong magnetic order, or give one to a crystal that really has none."], "caution": "The crystal's structure or ground state is in some doubt; see the notes after the results.", "structure": {"cell": {"a": 5.243, "b": 5.503, "c": 6.048, "alpha": 115.5, "beta": 108.82, "gamma": 96.65}, "sites": [["Li", "2i", 0.1381, 0.3971, 0.3127], ["Cd", "2i", 0.3358, 0.1481, 0.7613], ["F", "2i", 0.0175, 0.7239, 0.4569], ["F", "2i", 0.2295, 0.8819, 0.9564], ["F", "2i", 0.3475, 0.4783, 0.1434], ["F", "2i", 0.3628, 0.1229, 0.3528]], "relaxed_in": "r²SCAN", "starting_structure": "a calculated one from the Alexandria database"}, "values": {"band_gap_eV": 2.79, "gap_type": "indirect", "valence_top_at": "near k = (0.41, 0.03, −0.06)", "conduction_bottom_at": "near k = (0.1, 0.03, −0.33)", "least_direct_gap_eV": 2.87, "least_direct_gap_at": "zone-boundary point k = (0.5, 0, 0)", "sizes_of_the_largest_moments_within_atomic_spheres_μB": {"F": 0.48}}, "ground_state": {"method": "r²SCAN", "program": "dft", "energy_above_hull_meV_per_atom": 93, "band_gap_eV": 1.23, "magnetic_order": "ferromagnetic", "kind_of_order_is_decided_in_this_method": false}, "notes_on_the_results": {"notes": ["Both edges belong to the minority spin.", "The remaining notes are on the crystal's structure and ground state.", "The magnetic order is undecided, since the lowest states are too close to rank with confidence.", "The gap depends on the order: in r²SCAN and on the same k-points, another state, with opposed spins and no net moment, has a gap that is 0.11 eV wider."]}, "run_times": {"this_property": ["HSE06 single point with band energies (12 atoms, 4×4×4 k-mesh, bands at 4 k-points, spin-polarised): 30 s on 16 vCPUs (Intel Xeon)."]}}